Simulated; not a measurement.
{"formula": "Nd3Co3Ga", "space_group": "Cmcm", "property": "Bader charges", "method": {"name": "r²SCAN, with Bader's analysis of the density", "program": "our DFT code", "known_error": "In our tests on ten compounds of lanthanides with 4f in the core, our DFT code's charge on the lanthanide was 0.03 to 0.08 e higher than VASP's, and no other element's differed by more."}, "notes": ["Sites are numbered by element in the order of the structure's list, and are given only where an element's atoms differ by 0.05 e or more.", "A Bader charge is not an oxidation state: in a salt it's usually smaller, and in an alloy it also counts how the atoms share the space.", "Our own script averages the atoms' charges, and gives any maximum of the density on a bond between two like atoms of a non-metal or metalloid to those atoms.", "Electrons between the atoms, as in an electride, count as an atom's unless the density has a maximum there.", "The remaining notes are on the crystal's structure and ground state.", "Nd is calculated as trivalent, with its 4f electrons held in the core, so their moment and levels are left out. Its PAW file is pslibrary's, regenerated with an added f projector that was set by agreement with VASP.", "r²SCAN puts the magnetic metals Cr, Fe and Co too low in energy beside many of their compounds, so one that has been made can seem unstable, most of all where that element is among its competing phases.", "r²SCAN can give a metal moments that are too large, or that the real one lacks, and can choose the wrong order."], "caution": "The crystal's structure or ground state is in some doubt; see the notes after the results.", "structure": {"cell": {"a": 4.307, "b": 10.706, "c": 12.68}, "sites": [["Nd", "4c", 0, -0.0216, 0.25], ["Nd", "8f", 0, 0.267, 0.1067], ["Co", "4c", 0, 0.6556, 0.25], ["Co", "8f", 0, 0.4369, 0.5852], ["Ga", "4a", 0, 0, 0]], "relaxed_in": "r²SCAN", "starting_structure": "a calculated one from the Materials Project"}, "values": {"mean_charges_e": {"Nd": 1.16, "Co": -0.92, "Ga": -0.7}, "charges_of_unlike_sites_e": {"Co1": -1.18, "Co2": -0.8}, "mean_basin_volumes_Å3": {"Nd": 22.3, "Co": 19.3, "Ga": 21.3}}, "ground_state": {"method": "r²SCAN", "program": "our DFT code", "energy_above_hull_meV_per_atom": 62, "magnetic_order_without_4f_moments": "antiferromagnetic"}, "notes_on_the_results": {"notes": ["The remaining notes are on the crystal's structure and ground state.", "The crystal's relaxation moved far from the starting structure."]}, "run_times": {"this_property": ["Our DFT code, r²SCAN single point with Bader charges (28 atoms, 162 k-points, spin-polarised): 2.1 min on 16 vCPUs (AMD EPYC)."]}}